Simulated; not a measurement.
{"formula": "BaGa2Se4", "space_group": "Cccm", "property": "point defect", "of": {"defect": "interstitial H"}, "method": {"name": "DD-RSH-CAM supercell at one k-point, with the atoms held where r²SCAN+rVV10 left them after a search in PBEsol, and corrected for its size", "program": "VASP 6.6.1, with our DFT code for the band gap and the permittivities, and pydefect 0.10.1 for the correction"}, "notes": ["Charges from +1 to −1 were calculated, in a supercell of 56 atoms whose images lie 12.5 Å apart. There, at one mean-value k-point, away from Γ, VASP relaxed eleven defect structures with PBEsol, and then, with r²SCAN+rVV10, the best at each charge that the defect held. A relaxation stops, often at its first step in the second functional, once it is predicted to gain under 4 meV more in the first or 8 meV in the second, and that gain is counted. One that runs out of steps may have up to 50 meV left. The size correction (after Kumagai and Oba) uses a static permittivity of 8.0 to 10.9 by axis.", "VASP then ran DD-RSH-CAM on four of the defect's structures and on the perfect cell, with the atoms held. Those are the states that were stable in r²SCAN or might become so, and the hybrid hasn't tested any other charge. The valence-band top is the perfect cell's highest level, moved by r²SCAN's step from its k-point to the true top, and the gap of 3.4 eV is DD-RSH-CAM's by our DFT code. DD-RSH-CAM's share of exact exchange falls from 100% at short range to 18% at long range, which is the inverse of the crystal's electronic permittivity, and is half way between at 0.4 Å.", "Only its likeliest places were calculated, so a lower one may have been missed. Only the nearest neighbours are listed, so longer bonds may be left out.", "The remaining notes are on the crystal's structure and ground state.", "The gap in r²SCAN+rVV10 is typically 20 to 30% too narrow, by our tests."], "structure": {"cell": {"a": 6.269, "b": 11.285, "c": 11.334}, "sites": [["Ba", "4a", 0, 0, 0.25], ["Ga", "8l", 0.0007, 0.2573, 0], ["Se", "8k", 0.25, 0.25, 0.163], ["Se", "8l", 0.2405, 0.9131, 0]], "relaxed_in": "r²SCAN+rVV10", "starting_structure": "a calculated one from the Materials Project"}, "values": {"host_band_gap_eV": 3.44, "stable_charges": [1, -1], "transition_levels": [{"charges": "+1/-1", "above_valence_band_eV": 2.45, "below_conduction_band_eV": 0.99}]}, "ground_state": {"method": "r²SCAN+rVV10", "program": "our DFT code", "energy_above_hull_meV_per_atom": 0, "magnetic_order": "none"}, "notes_on_the_results": {"notes": ["As the Fermi level rises through the gap, the defect's charge goes from +1 to −1. (+1/−1) lies 2.45 eV above the valence-band top and 0.99 eV below the conduction-band bottom. It takes more than one electron at once (negative U), and there the charge 0 lies 0.21 eV higher.", "Counting from the valence-band top, the study from r²SCAN+rVV10's energies, in HSE06's gap of 2.8 eV, has (+1/0) at 1.91 eV; (0/−1) at 1.92 eV. That puts (+1/0) 0.90 eV and (0/−1) 0.89 eV below HSE06's conduction-band bottom. That study's energy at a charge of 0 isn't plain r²SCAN's, whose self-interaction tends to spread a carrier. The trapped electron's energy is taken from its orbital, as calculated in the same structure without that carrier. Not all of that study's levels are settled.", "At a charge of +1, it has 1 Se at 1.49 Å. At a charge of −1, it has 2 Ba at 2.57 Å.", "With self-interaction taken out, the study in r²SCAN traps an electron 0.90 eV from the conduction-band bottom, at a charge of 0. Methods can differ by half an eV or more on such a carrier, even on one structure."], "on_the_method": {"known_error": "This sort of defect wasn't checked systematically, but donors' levels deeper than 0.1 eV were 0.4 eV from measured ones on average, and anion vacancies' 0.2 eV."}}, "run_times": {"this_property": ["Our DFT code, r²SCAN DFPT permittivity and Born charges with their ground state (14 atoms, 48 k-points, further k-points of its own for the field's response): 32 s on 16 vCPUs (AMD EPYC).", "Our DFT code, RPA@r²SCAN dielectric matrix at one q-point with its ground state (14 atoms, 3 k-points, 1,672 empty bands, 150 eV screening cutoff): 2.0 min on 16 vCPUs (Intel Xeon).", "Our DFT code, DD-RSH-CAM single point (14 atoms, 24 k-points): 2.4 min on 16 vCPUs (Intel Xeon).", "Our DFT code, DD-RSH-CAM's screened stand-in single point with band energies (14 atoms, 24 k-points, bands at 2 k-points): 3.6 min on 16 vCPUs (Intel Xeon).", "Our DFT code, r²SCAN single point, 2 runs (14 atoms): 8 s (24 k-points) and 24 s (108 k-points) on 4 vCPUs.", "Our DFT code, r²SCAN single point with band energies, 3 runs (14 atoms, 24 k-points): from 9 s (bands at 6 k-points) to 20 s (bands at 50 k-points) on 4 vCPUs, summing to 45 s.", "Our DFT code, HSE06 single point with band energies (14 atoms, 24 k-points, bands at 2 k-points): 2.6 min on 16 vCPUs (Intel Xeon).", "Our DFT code, r²SCAN single point with band energies (14 atoms, 75 k-points, bands at 4 k-points): 24 s on 4 vCPUs (Intel Xeon).", "Our DFT code, r²SCAN DFPT Γ-point phonons, permittivity and Born charges with their ground state (14 atoms, 48 k-points, further k-points of its own for the field's response): 2.1 min on 16 vCPUs (Intel Xeon).", "pydefect, finite-size charge corrections, 20 runs: 2 to 3 s each on 4 vCPUs, summing to 47 s.", "Its runs, timed or not, include those on the perfect crystal, and the semilocal search for the defect's structures."]}}